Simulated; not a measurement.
{"formula": "Pd13Pt2", "space_group": "P-1", "property": "band gap", "method": {"name": "HSE06, without phonons or spin–orbit coupling", "program": "dft", "known_error": "In our tests HSE06 closed several narrow gaps, of up to 0.3 eV, and an optical one of 0.75 eV. A zero can also be false where the real crystal has a lower symmetry."}, "notes": ["The remaining notes are on the crystal's structure and ground state.", "The magnetic orders were compared without spin–orbit coupling, which is strong on Pt, and can change which is lowest.", "r²SCAN can give a metal moments that are too large, or that the real one lacks, and can choose the wrong order."], "values": {"band_gap_eV": 0.0}, "structure": {"cell": {"a": 6.192, "b": 6.193, "c": 6.781, "alpha": 68.56, "beta": 68.59, "gamma": 84.3}, "sites": [["Pd", "1a", 0, 0, 0], ["Pd", "2i", 0.0672, 0.7331, 0.4026], ["Pd", "2i", 0.1328, 0.466, 0.8017], ["Pd", "2i", 0.2003, 0.201, 0.1993], ["Pd", "2i", 0.2677, 0.9344, 0.5993], ["Pd", "2i", 0.3338, 0.6678, 0.001], ["Pd", "2i", 0.3998, 0.4006, 0.4017], ["Pt", "2i", 0.4659, 0.1325, 0.8012]], "relaxed_in": "r²SCAN", "starting_structure": "a calculated one from the Alexandria database"}, "ground_state": {"method": "r²SCAN", "program": "dft", "energy_above_hull_meV_per_atom": 3, "band_gap_eV": 0.0, "band_gap_with_spin_orbit_eV": 0.0, "magnetic_order": "ferromagnetic"}, "notes_on_the_results": {"notes": ["Neither spin has a gap at the Fermi level in HSE06."]}, "run_times": {"this_property": ["HSE06 single point with band energies (15 atoms, 80 k-points, bands at 15 k-points, spin-polarised): 4.8 min on 16 vCPUs (AMD EPYC).", "HSE06 single point (15 atoms, 80 k-points, spin-polarised): 2.5 min on 16 vCPUs (AMD EPYC).", "Together these used 1.9 vCPU-hours."]}}